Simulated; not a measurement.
{"material": "TaPd₃ on 3C-SiC(110)", "family": "contacts to silicon carbide", "design": {"semiconductor": "3C-SiC", "face": "(110)", "contact": "TaPd3"}, "name": "TaPd₃ on 3C-SiC(110)", "semiconductor": "3C-SiC", "semiconductor_face": "(110)", "contact": "TaPd3", "contact_structure": "relaxed from COD 1523443", "contact_space_group": "I4/mmm", "spin": "none, so any magnetic order is left out", "terminating_element": null, "segregated_element": null, "method": "Periodic cells of alternating semiconductor and contact, each with two interfaces and its own orientation of the contact, which takes the strain. The learned potential PET-MAD chose each cell's endings and arrangement. Our DFT code then relaxed all but the semiconductor's middle in r²SCAN (PAW, 480 eV). A barrier joins r²SCAN's Fermi level to the bulk's HSE06 band edges through the electrostatic potential in that middle, with spin–orbit coupling in the valence edge. It and the interface energy are means of the cell's two interfaces. The interface energy is against the bulk semiconductor and the strained contact, whose strain energy is the learned potential's, at the chemical potentials given, which are in the middle of any range that is left free, and against the pure element for any added atoms. That with no reservoir has each cell at the potentials that favour it least, of those that the two crystals allow. A relaxation has settled once its forces are under 0.12 eV/Å and the next step promises under 0.03 eV, or once they are under 0.35 eV/Å and two steps have gained under 0.03 eV.", "check_against_measurements": {"summary": "This method failed its comparison with measurements on such contacts. Against 8 published barriers of cleanly laid or reacted contacts on bare 6H-SiC, it was 0.39 eV off (root mean square), and 0.18 eV too high on average. Seven more, on oxygen-covered 3C-SiC, were 0.71 eV too low. Over all 15, the difference between two contacts was 0.51 eV off, which is worse than the 0.41 eV of predicting none, and had the right sign in only 12 of 23 pairs that differ by 0.2 eV or more. Most compounds, and interface energies, are unchecked. The calculated gaps are 0.11 to 0.14 eV under the measured ones in Hara's thesis (Kyoto University). So these values are this method's, and aren't known to be a real contact's.", "properties": {}}, "notes": ["every interface is clean and at 0 K; the search lets the outer 3 to 4 Å of each crystal mix, which for a reactive metal can take up most or all of the contact, as that may be only 11 Å thick", "the search is short and can miss the lowest arrangement, and the barriers have no image lowering or band bending", "the k-mesh is shifted to leave out the zone's centre, so states at a band's very edge aren't sampled; a negative barrier means that the Fermi level lies in the band, and its size is rough", "VASP supplied the band edges' small steps from the k-mesh to the true extrema, and the spin–orbit shift"], "caution": "Some of these results are doubtful; see the notes after them.", "electron_barrier_eV": 0.84, "hole_barrier_eV": 1.38, "hse06_band_gap_eV": 2.22, "interface_energy_J_per_m2": 1.74, "interface_energy_with_no_reservoir_J_per_m2": 2.41, "values_are": "means over the cells", "cells_without_a_result": 0, "barrier_standard_error_eV": 0.19, "barrier_standard_error_is": "from the 0.27 eV by which such a contact's cells usually scatter", "chemical_potentials_against_the_elements_eV": {"Si": -0.36, "C": -0.36, "Ta": -0.98, "Pd": -0.33}, "cells": [{"contact_face": "(101)", "contact_strains_percent": [5.4, -2.2], "area_angstrom2": 53.6, "formula": "C49Pd35Si54Ta9", "electron_barrier_eV": 0.82, "hole_barrier_eV": 1.4, "interface_energy_J_per_m2": 1.74, "rough_electron_barriers_at_the_semiconductors_upper_and_lower_faces_from_the_field_in_its_middle_eV": [0.94, 0.71], "k_mesh": [4, 4, 1], "largest_force_eV_per_angstrom": 0.064, "relaxation_settled": true, "thickest_mixed_layer_angstrom": 2.1, "contact_atoms": 44, "contact_atoms_over_3.6_angstrom_from_the_semiconductors": 24, "structure_from_the_learned_potential": {"lattice_angstrom": [[6.157, 4.354, 0.0], [-6.157, 4.354, 0.0], [0.781, 2.488, 33.263]], "species": ["Ta", "Ta", "Ta", "Pd", "Pd", "Pd", "Si", "Pd", "Pd", "Pd", "Pd", "Si", "Si", "Si", "Pd", "C", "Si", "Si", "C", "Si", "C", "Si", "C", "C", "C", "C", "Si", "C", "Si", "Si", "Si", "C", "Si", "C", "Si", "C", "Si", "C", "Si", "C", "Si", "C", "Si", "C", "Si", "C", "Si", "C", "Si", "C", "Si", "C", "Si", "C", "Si", "C", "Si", "C", "Si", "C", "Si", "C", "Si", "C", "Si", "C", "Si", "C", "Si", "C", "Si", "C", "Si", "C", "Si", "C", "Si", "C", "Si", "C", "Si", "C", "Si", "C", "Si", "C", "Si", "C", "Si", "C", "Si", "C", "Si", "C", "Si", "C", "Si", "Si", "C", "C", "Si", "Si", "C", "C", "C", "C", "Si", "Si", "C", "C", "Si", "Si", "Si", "Si", "Pd", "Pd", "Pd", "Pd", "Pd", "Pd", "Pd", "Pd", "Pd", "Ta", "Ta", "Ta", "Pd", "Pd", "Pd", "Pd", "Pd", "Pd", "Pd", "Pd", "Pd", "Ta", "Ta", "Ta", "Pd", "Pd", "Pd", "Pd", "Pd", "Pd", "Pd", "Pd", "Pd"], "cartesian_positions_angstrom": [[1.178, 2.149, -13.651], [-0.693, 6.435, -13.568], [-2.8, 2.109, -13.442], [3.309, 3.659, -12.423], [-0.769, 3.768, -12.407], [-5.04, 4.017, -12.4], [-2.91, 5.52, -12.112], [1.435, 5.725, -11.948], [1.166, 2.238, -11.05], [-1.429, 1.276, -10.841], [-1.073, 6.124, -10.785], [-5.852, 4.244, -10.116], [2.973, 4.283, -10.066], [0.092, 4.195, -10.038], [-3.474, 4.65, -9.985], [1.509, 5.382, -9.864], [-1.575, 2.191, -8.522], [-1.542, 6.557, -8.47], [0.026, 7.628, -8.484], [1.569, 2.164, -8.464], [3.087, 3.275, -8.464], [1.565, 6.535, -8.439], [-0.018, 3.234, -8.429], [-3.09, 3.237, -8.43], [-1.544, 1.082, -6.96], [-1.535, 5.444, -6.947], [-3.069, 4.334, -6.948], [-4.612, 5.436, -6.927], [-0.002, 0.012, -6.941], [-0.001, 4.352, -6.914], [3.073, 4.364, -6.922], [1.53, 5.431, -6.903], [1.542, 6.534, -5.382], [-0.004, 3.26, -5.384], [-1.538, 6.532, -5.394], [-3.075, 3.269, -5.381], [-1.544, 2.174, -5.399], [3.079, 3.264, -5.392], [1.539, 2.178, -5.387], [-0.001, 7.623, -5.399], [-3.079, 4.354, -3.848], [1.539, 5.442, -3.848], [0.0, 0.0, -3.848], [-1.539, 5.442, -3.848], [0.0, 4.354, -3.848], [-1.539, 1.088, -3.848], [3.079, 4.354, -3.848], [1.539, 1.088, -3.848], [-1.539, 6.531, -2.309], [-3.079, 3.265, -2.309], [1.539, 2.177, -2.309], [0.0, 7.619, -2.309], [1.539, 6.531, -2.309], [0.0, 3.265, -2.309], [-1.539, 2.177, -2.309], [3.079, 3.265, -2.309], [-6.157, 4.354, -0.77], [-1.539, 5.442, -0.77], [3.079, 4.354, -0.77], [1.539, 1.088, -0.77], [-3.079, 4.354, -0.77], [1.539, 5.442, -0.77], [0.0, 4.354, -0.77], [-1.539, 1.088, -0.77], [1.539, 2.177, 0.77], [0.0, 7.619, 0.77], [-1.539, 2.177, 0.77], [3.079, 3.265, 0.77], [-1.539, 6.531, 0.77], [-3.079, 3.265, 0.77], [1.539, 6.531, 0.77], [0.0, 3.265, 0.77], [3.079, 4.354, 2.309], [1.539, 1.088, 2.309], [0.0, 4.354, 2.309], [-1.539, 1.088, 2.309], [-6.157, 4.354, 2.309], [-1.539, 5.442, 2.309], [-3.079, 4.354, 2.309], [1.539, 5.442, 2.309], [-1.539, 2.177, 3.848], [3.079, 3.265, 3.848], [1.539, 6.531, 3.848], [0.0, 3.265, 3.848], [1.539, 2.177, 3.848], [0.0, 7.619, 3.848], [-1.539, 6.531, 3.848], [-3.079, 3.265, 3.848], [-0.0, 4.36, 5.398], [-1.532, 1.083, 5.385], [-3.075, 4.358, 5.383], [1.536, 5.446, 5.388], [3.075, 4.359, 5.382], [-4.624, 5.436, 5.383], [0.0, -0.012, 5.409], [-1.536, 5.446, 5.388], [1.528, 2.186, 6.905], [-1.528, 2.187, 6.908], [3.075, 3.241, 6.897], [-3.075, 3.24, 6.899], [-1.541, 6.515, 6.957], [1.541, 6.515, 6.958], [0.001, 3.278, 6.958], [-0.001, 7.618, 6.982], [-4.593, 5.441, 8.43], [4.593, 5.442, 8.435], [3.088, 4.319, 8.429], [-3.088, 4.319, 8.43], [-1.57, 5.414, 8.47], [1.57, 5.415, 8.472], [0.001, 4.429, 8.53], [0.0, -0.008, 8.572], [2.112, 2.08, 9.923], [-2.114, 2.073, 9.937], [-1.783, 7.004, 9.98], [1.778, 7.008, 9.98], [0.001, 3.021, 10.51], [-2.416, 4.391, 10.985], [2.424, 4.4, 10.984], [-0.002, 0.088, 11.175], [0.001, 6.062, 11.938], [1.979, 1.841, 12.192], [-1.974, 1.848, 12.211], [4.19, 3.519, 12.801], [-4.192, 3.522, 12.801], [0.002, 3.628, 13.068], [2.074, 5.315, 13.725], [0.008, 0.961, 13.854], [-2.069, 5.311, 13.722], [0.005, 7.02, 14.563], [-2.052, 2.742, 14.715], [2.054, 2.731, 14.68], [0.001, 4.496, 15.546], [4.106, 4.445, 15.462], [-4.094, 4.458, 15.492], [-0.007, 1.911, 16.39], [-2.07, 6.236, 16.297], [2.071, 6.242, 16.318], [2.046, 3.664, 17.216], [0.006, 8.03, 17.167], [-2.043, 3.706, 17.286], [-0.029, 5.465, 18.122], [4.119, 5.417, 18.105], [-4.086, 5.471, 18.16], [-0.063, 2.832, 19.052], [-2.031, 7.139, 18.957], [2.06, 7.157, 18.871]]}, "structure_relaxed_in_r2scan": {"lattice_angstrom": [[6.157, 4.354, 0.0], [-6.157, 4.354, 0.0], [0.845, 2.405, 33.213]], "species": ["Ta", "Ta", "Ta", "Pd", "Pd", "Pd", "Si", "Pd", "Pd", "Pd", "Pd", "Si", "Si", "Si", "Pd", "C", "Si", "Si", "C", "Si", "C", "Si", "C", "C", "C", "C", "Si", "C", "Si", "Si", "Si", "C", "Si", "C", "Si", "C", "Si", "C", "Si", "C", "Si", "C", "Si", "C", "Si", "C", "Si", "C", "Si", "C", "Si", "C", "Si", "C", "Si", "C", "Si", "C", "Si", "C", "Si", "C", "Si", "C", "Si", "C", "Si", "C", "Si", "C", "Si", "C", "Si", "C", "Si", "C", "Si", "C", "Si", "C", "Si", "C", "Si", "C", "Si", "C", "Si", "C", "Si", "C", "Si", "C", "Si", "C", "Si", "C", "Si", "Si", "C", "C", "Si", "Si", "C", "C", "C", "C", "Si", "Si", "C", "C", "Si", "Si", "Si", "Si", "Pd", "Pd", "Pd", "Pd", "Pd", "Pd", "Pd", "Pd", "Pd", "Ta", "Ta", "Ta", "Pd", "Pd", "Pd", "Pd", "Pd", "Pd", "Pd", "Pd", "Pd", "Ta", "Ta", "Ta", "Pd", "Pd", "Pd", "Pd", "Pd", "Pd", "Pd", "Pd", "Pd"], "cartesian_positions_angstrom": [[1.092, 2.266, -13.616], [-0.723, 6.596, -13.496], [-2.855, 2.209, -13.434], [3.229, 3.796, -12.423], [-0.82, 3.829, -12.433], [-5.082, 4.16, -12.476], [-2.969, 5.691, -12.12], [1.42, 5.939, -11.827], [1.089, 2.329, -11.049], [-1.438, 1.265, -10.836], [-1.171, 6.118, -10.765], [-5.898, 4.155, -10.142], [2.983, 4.277, -10.047], [0.037, 4.261, -10.027], [-3.552, 4.654, -10.028], [1.524, 5.36, -9.822], [-1.571, 2.177, -8.546], [-1.517, 6.537, -8.456], [0.033, 7.623, -8.468], [1.608, 2.14, -8.44], [3.102, 3.255, -8.459], [1.568, 6.545, -8.426], [0.006, 3.205, -8.465], [-3.087, 3.248, -8.43], [-1.54, 1.084, -6.968], [-1.522, 5.428, -6.939], [-3.062, 4.334, -6.943], [-4.605, 5.432, -6.911], [0.005, 0.012, -6.937], [0.015, 4.341, -6.918], [3.082, 4.363, -6.918], [1.538, 5.43, -6.899], [1.544, 6.532, -5.381], [0.0, 3.255, -5.386], [-1.53, 6.526, -5.393], [-3.073, 3.266, -5.381], [-1.542, 2.174, -5.403], [3.086, 3.259, -5.392], [1.543, 2.179, -5.38], [0.002, 7.622, -5.398], [-3.079, 4.354, -3.848], [1.539, 5.442, -3.848], [0.0, 0.0, -3.848], [-1.539, 5.442, -3.848], [0.0, 4.354, -3.848], [-1.539, 1.088, -3.848], [3.079, 4.354, -3.848], [1.539, 1.088, -3.848], [-1.539, 6.531, -2.309], [-3.079, 3.265, -2.309], [1.539, 2.177, -2.309], [0.0, 7.619, -2.309], [1.539, 6.531, -2.309], [0.0, 3.265, -2.309], [-1.539, 2.177, -2.309], [3.079, 3.265, -2.309], [-6.157, 4.354, -0.77], [-1.539, 5.442, -0.77], [3.079, 4.354, -0.77], [1.539, 1.088, -0.77], [-3.079, 4.354, -0.77], [1.539, 5.442, -0.77], [0.0, 4.354, -0.77], [-1.539, 1.088, -0.77], [1.539, 2.177, 0.77], [0.0, 7.619, 0.77], [-1.539, 2.177, 0.77], [3.079, 3.265, 0.77], [-1.539, 6.531, 0.77], [-3.079, 3.265, 0.77], [1.539, 6.531, 0.77], [0.0, 3.265, 0.77], [3.079, 4.354, 2.309], [1.539, 1.088, 2.309], [0.0, 4.354, 2.309], [-1.539, 1.088, 2.309], [-6.157, 4.354, 2.309], [-1.539, 5.442, 2.309], [-3.079, 4.354, 2.309], [1.539, 5.442, 2.309], [-1.539, 2.177, 3.848], [3.079, 3.265, 3.848], [1.539, 6.531, 3.848], [0.0, 3.265, 3.848], [1.539, 2.177, 3.848], [0.0, 7.619, 3.848], [-1.539, 6.531, 3.848], [-3.079, 3.265, 3.848], [-0.0, 4.361, 5.401], [-1.534, 1.081, 5.379], [-3.074, 4.359, 5.383], [1.534, 5.446, 5.39], [3.073, 4.36, 5.383], [-4.623, 5.435, 5.379], [0.0, -0.009, 5.408], [-1.535, 5.446, 5.39], [1.53, 2.184, 6.897], [-1.53, 2.184, 6.898], [3.074, 3.241, 6.894], [-3.074, 3.24, 6.895], [-1.541, 6.524, 6.954], [1.54, 6.524, 6.954], [-0.0, 3.27, 6.958], [-0.0, 7.624, 6.982], [-4.593, 5.438, 8.415], [4.592, 5.438, 8.417], [3.088, 4.308, 8.431], [-3.088, 4.309, 8.432], [-1.573, 5.404, 8.446], [1.573, 5.404, 8.448], [-0.001, 4.416, 8.543], [-0.001, -0.009, 8.58], [2.143, 2.067, 9.896], [-2.143, 2.06, 9.905], [-1.76, 6.964, 9.998], [1.76, 6.963, 9.997], [0.001, 2.924, 10.482], [-2.378, 4.342, 10.999], [2.381, 4.346, 11.009], [-0.002, 0.045, 11.174], [0.004, 6.093, 11.969], [2.003, 1.813, 12.165], [-2.002, 1.826, 12.179], [4.168, 3.523, 12.806], [-4.166, 3.524, 12.806], [0.003, 3.629, 12.992], [2.063, 5.321, 13.745], [-0.002, 0.971, 13.82], [-2.058, 5.313, 13.725], [0.008, 7.049, 14.599], [-2.048, 2.74, 14.688], [2.041, 2.736, 14.657], [-0.006, 4.5, 15.49], [4.106, 4.464, 15.449], [-4.101, 4.477, 15.454], [-0.013, 1.917, 16.352], [-2.064, 6.264, 16.27], [2.08, 6.277, 16.31], [2.046, 3.698, 17.188], [0.01, 8.075, 17.19], [-2.059, 3.727, 17.245], [-0.019, 5.488, 18.064], [4.103, 5.445, 18.08], [-4.086, 5.495, 18.1], [-0.079, 2.88, 18.984], [-2.024, 7.167, 18.921], [2.065, 7.209, 18.916]]}}, {"contact_face": "(101)", "contact_strains_percent": [2.8, -6.0], "area_angstrom2": 67.0, "formula": "C69Pd48Si74Ta12", "electron_barrier_eV": 0.86, "hole_barrier_eV": 1.36, "interface_energy_J_per_m2": 1.75, "rough_electron_barriers_at_the_semiconductors_upper_and_lower_faces_from_the_field_in_its_middle_eV": [0.93, 0.79], "k_mesh": [4, 4, 1], "largest_force_eV_per_angstrom": 0.062, "relaxation_settled": true, "thickest_mixed_layer_angstrom": 0.9, "contact_atoms": 60, "contact_atoms_over_3.6_angstrom_from_the_semiconductors": 38, "structure_from_the_learned_potential": {"lattice_angstrom": [[-6.157, 4.354, 0.0], [-3.079, -8.707, 0.0], [1.154, 3.566, 36.317]], "species": ["Ta", "Ta", "Ta", "Ta", "Pd", "Pd", "Pd", "Pd", "Pd", "Pd", "Pd", "Pd", "Pd", "Si", "Pd", "Pd", "Si", "Pd", "Si", "Si", "Si", "C", "Si", "C", "C", "C", "Si", "Si", "C", "Si", "C", "Si", "Si", "C", "Si", "C", "C", "C", "Si", "C", "C", "Si", "C", "C", "Si", "Si", "Si", "Si", "C", "Si", "C", "Si", "C", "Si", "C", "Si", "C", "Si", "C", "Si", "C", "Si", "C", "Si", "C", "Si", "C", "Si", "C", "Si", "C", "Si", "C", "Si", "C", "Si", "C", "Si", "C", "Si", "C", "Si", "C", "Si", "C", "Si", "C", "Si", "C", "Si", "C", "Si", "C", "Si", "C", "Si", "C", "Si", "C", "Si", "C", "Si", "C", "Si", "C", "Si", "C", "Si", "C", "Si", "C", "Si", "C", "Si", "C", "Si", "C", "Si", "C", "Si", "C", "Si", "C", "Si", "C", "Si", "C", "C", "Si", "Si", "Si", "Si", "C", "C", "C", "C", "Si", "Si", "C", "C", "C", "C", "Si", "Si", "C", "Si", "Si", "C", "Si", "Si", "C", "C", "Si", "C", "C", "Si", "Si", "Si", "Pd", "Pd", "Pd", "Pd", "Si", "Pd", "Pd", "Pd", "Pd", "Pd", "Pd", "Pd", "Pd", "Ta", "Ta", "Ta", "Ta", "Pd", "Pd", "Pd", "Pd", "Pd", "Pd", "Pd", "Pd", "Pd", "Pd", "Pd", "Pd", "Ta", "Ta", "Ta", "Ta", "Pd", "Pd", "Pd", "Pd", "Pd", "Pd", "Pd", "Pd", "Pd", "Pd", "Pd", "Pd"], "cartesian_positions_angstrom": [[-3.398, -0.932, -14.671], [-5.578, 3.351, -14.516], [-7.325, -0.944, -14.42], [-4.919, -5.33, -14.365], [-1.31, -2.585, -13.725], [-5.126, -2.674, -13.675], [-2.927, -7.08, -13.527], [-3.528, 1.541, -13.546], [-3.096, -4.374, -12.72], [-5.554, -0.067, -12.653], [-6.895, -4.538, -12.511], [-3.092, -1.24, -12.069], [-0.459, -0.679, -12.035], [-4.86, 2.098, -11.642], [-7.38, -1.756, -11.537], [-4.815, -6.089, -11.529], [-5.076, -2.255, -11.411], [-1.529, -3.022, -10.788], [-3.259, -4.554, -10.18], [-3.054, 0.047, -10.039], [-6.105, -0.101, -10.027], [-4.625, 1.106, -10.01], [-6.165, -4.422, -9.985], [-4.624, -7.613, -9.985], [-7.645, -3.283, -9.978], [-4.672, -3.304, -9.938], [-3.058, -8.563, -9.914], [-1.54, -2.148, -8.534], [-3.077, -5.457, -8.506], [-7.682, -2.179, -8.482], [-3.095, -1.078, -8.488], [-4.622, -6.547, -8.468], [-4.631, 2.176, -8.456], [-6.148, 3.28, -8.469], [-4.612, -2.183, -8.442], [-6.167, -5.48, -8.44], [-6.146, -1.092, -8.442], [-1.541, -3.259, -6.976], [-3.077, -4.356, -6.964], [-4.62, 1.086, -6.924], [-7.697, -3.26, -6.923], [-3.075, 0.001, -6.93], [-4.616, -7.622, -6.915], [-4.618, -3.274, -6.919], [-6.165, -4.356, -6.923], [-6.156, 0.009, -6.925], [-3.078, -8.703, -6.914], [-4.618, -2.178, -5.385], [-6.158, -5.442, -5.384], [-4.616, 2.177, -5.384], [-6.159, -1.086, -5.388], [-1.542, -2.18, -5.404], [-3.075, -5.435, -5.403], [-4.616, -6.527, -5.387], [-3.08, -1.091, -5.392], [-7.698, -2.175, -5.388], [-6.158, 3.26, -5.386], [-3.079, 0.0, -3.848], [-4.618, -3.265, -3.848], [-6.157, -4.354, -3.848], [-4.618, 1.088, -3.848], [0.0, 0.0, -3.848], [-1.539, -3.265, -3.848], [-3.079, -4.354, -3.848], [-1.539, 1.088, -3.848], [-6.157, 0.0, -3.848], [-7.696, -3.265, -3.848], [-4.618, -6.531, -2.309], [-3.079, -1.088, -2.309], [-4.618, -2.177, -2.309], [-6.157, -5.442, -2.309], [-7.696, -2.177, -2.309], [-6.157, 3.265, -2.309], [-1.539, -2.177, -2.309], [-3.079, -5.442, -2.309], [-4.618, 2.177, -2.309], [-6.157, -1.088, -2.309], [-3.079, -4.354, -0.77], [-1.539, 1.088, -0.77], [-3.079, 0.0, -0.77], [-4.618, -3.265, -0.77], [-6.157, 0.0, -0.77], [-7.696, -3.265, -0.77], [0.0, 0.0, -0.77], [-1.539, -3.265, -0.77], [-6.157, -4.354, -0.77], [-4.618, 1.088, -0.77], [-1.539, -2.177, 0.77], [-3.079, -5.442, 0.77], [-4.618, -6.531, 0.77], [-3.079, -1.088, 0.77], [-4.618, 2.177, 0.77], [-6.157, -1.088, 0.77], [-7.696, -2.177, 0.77], [-6.157, 3.265, 0.77], [-4.618, -2.177, 0.77], [-6.157, -5.442, 0.77], [0.0, 0.0, 2.309], [-1.539, -3.265, 2.309], [-3.079, -4.354, 2.309], [-1.539, 1.088, 2.309], [-6.157, -4.354, 2.309], [-4.618, 1.088, 2.309], [-6.157, 0.0, 2.309], [-7.696, -3.265, 2.309], [-3.079, 0.0, 2.309], [-4.618, -3.265, 2.309], [-7.696, -2.177, 3.848], [-6.157, 3.265, 3.848], [-1.539, -2.177, 3.848], [-3.079, -5.442, 3.848], [-4.618, -2.177, 3.848], [-6.157, -5.442, 3.848], [-4.618, 2.177, 3.848], [-6.157, -1.088, 3.848], [-4.618, -6.531, 3.848], [-3.079, -1.088, 3.848], [-6.15, -0.005, 5.394], [-7.699, -3.263, 5.385], [-0.004, 0.006, 5.379], [-1.536, -3.272, 5.381], [-3.08, -0.005, 5.398], [-4.616, -3.267, 5.397], [-6.159, -4.35, 5.4], [-4.615, 1.09, 5.388], [-3.078, -4.356, 5.397], [-1.545, 1.093, 5.389], [-6.162, 3.268, 6.903], [-1.539, -2.19, 6.921], [-4.626, -6.512, 6.932], [-4.617, 2.185, 6.929], [-7.693, -2.17, 6.929], [-6.148, -1.101, 6.926], [-3.079, -5.442, 6.935], [-3.077, -1.1, 6.939], [-6.163, -5.426, 6.948], [-4.613, -2.195, 6.96], [-3.08, -8.663, 8.41], [-1.535, -3.306, 8.449], [-4.621, 1.066, 8.446], [-4.63, -7.594, 8.459], [-7.693, -3.243, 8.469], [-6.141, -0.031, 8.482], [-3.071, 0.011, 8.482], [-4.606, -3.29, 8.526], [-3.082, -4.392, 8.522], [-6.175, -4.357, 8.538], [-6.156, 3.259, 9.879], [-1.545, -2.122, 9.908], [-4.664, 2.14, 9.995], [-6.096, -1.131, 10.012], [-3.029, -1.042, 10.026], [-4.682, -6.515, 10.055], [-3.105, -5.5, 10.065], [-6.25, -5.471, 10.067], [-7.667, -2.172, 10.069], [-4.53, -2.166, 10.088], [-9.204, -4.348, 11.386], [-5.238, 0.239, 11.536], [-6.907, -3.963, 11.604], [-2.277, 0.4, 11.626], [-3.573, -4.091, 11.69], [-1.285, -3.558, 11.71], [-7.523, -1.45, 12.775], [-3.695, -1.617, 12.885], [-5.282, -5.905, 12.852], [-5.942, 2.639, 12.959], [-3.203, -7.762, 13.639], [-5.492, -3.37, 13.828], [-3.943, 0.94, 13.84], [-1.723, -3.351, 13.956], [-3.487, -5.126, 14.596], [-5.714, -0.782, 14.619], [-1.903, -0.743, 14.623], [-7.231, -5.138, 14.643], [-5.169, -6.881, 15.554], [-3.67, -2.494, 15.612], [-7.53, -2.504, 15.487], [-5.946, 1.809, 15.617], [-3.12, -8.63, 16.407], [-1.594, -4.295, 16.498], [-5.439, -4.271, 16.449], [-3.894, 0.084, 16.481], [-3.362, -6.056, 17.355], [-1.82, -1.677, 17.366], [-5.697, -1.692, 17.353], [-4.132, 2.677, 17.354], [-3.57, -3.445, 18.239], [-2.06, 0.905, 18.237], [-5.925, 0.908, 18.243], [-7.45, -3.441, 18.22], [-5.354, -5.175, 19.095], [-3.837, -0.847, 19.134], [-7.648, -0.848, 19.153], [-6.131, 3.51, 19.128], [-3.285, -6.963, 19.996], [-1.763, -2.612, 20.068], [-5.572, -2.625, 20.067], [-4.092, 1.754, 20.001], [-3.504, -4.4, 20.969], [-2.008, -0.018, 20.905], [-5.858, 0.015, 20.987], [-7.389, -4.375, 20.934]]}, "structure_relaxed_in_r2scan": {"lattice_angstrom": [[-6.157, 4.354, 0.0], [-3.079, -8.707, 0.0], [1.151, 3.579, 36.306]], "species": ["Ta", "Ta", "Ta", "Ta", "Pd", "Pd", "Pd", "Pd", "Pd", "Pd", "Pd", "Pd", "Pd", "Si", "Pd", "Pd", "Si", "Pd", "Si", "Si", "Si", "C", "Si", "C", "C", "C", "Si", "Si", "C", "Si", "C", "Si", "Si", "C", "Si", "C", "C", "C", "Si", "C", "C", "Si", "C", "C", "Si", "Si", "Si", "Si", "C", "Si", "C", "Si", "C", "Si", "C", "Si", "C", "Si", "C", "Si", "C", "Si", "C", "Si", "C", "Si", "C", "Si", "C", "Si", "C", "Si", "C", "Si", "C", "Si", "C", "Si", "C", "Si", "C", "Si", "C", "Si", "C", "Si", "C", "Si", "C", "Si", "C", "Si", "C", "Si", "C", "Si", "C", "Si", "C", "Si", "C", "Si", "C", "Si", "C", "Si", "C", "Si", "C", "Si", "C", "Si", "C", "Si", "C", "Si", "C", "Si", "C", "Si", "C", "Si", "C", "Si", "C", "Si", "C", "C", "Si", "Si", "Si", "Si", "C", "C", "C", "C", "Si", "Si", "C", "C", "C", "C", "Si", "Si", "C", "Si", "Si", "C", "Si", "Si", "C", "C", "Si", "C", "C", "Si", "Si", "Si", "Pd", "Pd", "Pd", "Pd", "Si", "Pd", "Pd", "Pd", "Pd", "Pd", "Pd", "Pd", "Pd", "Ta", "Ta", "Ta", "Ta", "Pd", "Pd", "Pd", "Pd", "Pd", "Pd", "Pd", "Pd", "Pd", "Pd", "Pd", "Pd", "Ta", "Ta", "Ta", "Ta", "Pd", "Pd", "Pd", "Pd", "Pd", "Pd", "Pd", "Pd", "Pd", "Pd", "Pd", "Pd"], "cartesian_positions_angstrom": [[-3.391, -0.93, -14.644], [-5.587, 3.348, -14.489], [-7.319, -0.947, -14.426], [-4.911, -5.333, -14.356], [-1.327, -2.594, -13.707], [-5.128, -2.674, -13.66], [-2.916, -7.068, -13.525], [-3.526, 1.552, -13.56], [-3.077, -4.388, -12.736], [-5.537, -0.079, -12.684], [-6.934, -4.536, -12.527], [-3.08, -1.264, -12.058], [-0.485, -0.689, -12.032], [-4.848, 2.093, -11.654], [-7.345, -1.783, -11.556], [-4.816, -6.088, -11.542], [-5.057, -2.252, -11.389], [-1.54, -3.074, -10.776], [-3.28, -4.597, -10.189], [-3.076, 0.05, -10.055], [-6.109, -0.113, -10.002], [-4.651, 1.125, -10.011], [-6.14, -4.436, -9.99], [-4.635, -7.61, -9.978], [-7.623, -3.297, -9.969], [-4.645, -3.303, -9.925], [-3.053, -8.56, -9.926], [-1.543, -2.154, -8.539], [-3.076, -5.465, -8.506], [-7.676, -2.183, -8.479], [-3.099, -1.075, -8.495], [-4.625, -6.546, -8.46], [-4.638, 2.188, -8.452], [-6.153, 3.29, -8.474], [-4.602, -2.189, -8.428], [-6.166, -5.479, -8.434], [-6.139, -1.099, -8.429], [-1.541, -3.257, -6.974], [-3.072, -4.358, -6.962], [-4.623, 1.09, -6.926], [-7.696, -3.26, -6.92], [-3.079, 0.006, -6.934], [-4.618, -7.622, -6.911], [-4.615, -3.278, -6.912], [-6.164, -4.355, -6.92], [-6.157, 0.011, -6.918], [-3.08, -8.698, -6.914], [-4.617, -2.18, -5.383], [-6.157, -5.443, -5.383], [-4.617, 2.177, -5.384], [-6.158, -1.086, -5.385], [-1.543, -2.179, -5.405], [-3.076, -5.437, -5.402], [-4.616, -6.528, -5.384], [-3.081, -1.09, -5.396], [-7.697, -2.173, -5.385], [-6.159, 3.261, -5.389], [-3.079, 0.0, -3.848], [-4.618, -3.265, -3.848], [-6.157, -4.354, -3.848], [-4.618, 1.088, -3.848], [0.0, 0.0, -3.848], [-1.539, -3.265, -3.848], [-3.079, -4.354, -3.848], [-1.539, 1.088, -3.848], [-6.157, 0.0, -3.848], [-7.696, -3.265, -3.848], [-4.618, -6.531, -2.309], [-3.079, -1.088, -2.309], [-4.618, -2.177, -2.309], [-6.157, -5.442, -2.309], [-7.696, -2.177, -2.309], [-6.157, 3.265, -2.309], [-1.539, -2.177, -2.309], [-3.079, -5.442, -2.309], [-4.618, 2.177, -2.309], [-6.157, -1.088, -2.309], [-3.079, -4.354, -0.77], [-1.539, 1.088, -0.77], [-3.079, 0.0, -0.77], [-4.618, -3.265, -0.77], [-6.157, 0.0, -0.77], [-7.696, -3.265, -0.77], [0.0, 0.0, -0.77], [-1.539, -3.265, -0.77], [-6.157, -4.354, -0.77], [-4.618, 1.088, -0.77], [-1.539, -2.177, 0.77], [-3.079, -5.442, 0.77], [-4.618, -6.531, 0.77], [-3.079, -1.088, 0.77], [-4.618, 2.177, 0.77], [-6.157, -1.088, 0.77], [-7.696, -2.177, 0.77], [-6.157, 3.265, 0.77], [-4.618, -2.177, 0.77], [-6.157, -5.442, 0.77], [0.0, 0.0, 2.309], [-1.539, -3.265, 2.309], [-3.079, -4.354, 2.309], [-1.539, 1.088, 2.309], [-6.157, -4.354, 2.309], [-4.618, 1.088, 2.309], [-6.157, 0.0, 2.309], [-7.696, -3.265, 2.309], [-3.079, 0.0, 2.309], [-4.618, -3.265, 2.309], [-7.696, -2.177, 3.848], [-6.157, 3.265, 3.848], [-1.539, -2.177, 3.848], [-3.079, -5.442, 3.848], [-4.618, -2.177, 3.848], [-6.157, -5.442, 3.848], [-4.618, 2.177, 3.848], [-6.157, -1.088, 3.848], [-4.618, -6.531, 3.848], [-3.079, -1.088, 3.848], [-6.153, -0.004, 5.391], [-7.698, -3.265, 5.386], [-0.002, 0.003, 5.377], [-1.537, -3.271, 5.383], [-3.078, -0.005, 5.394], [-4.617, -3.268, 5.398], [-6.159, -4.352, 5.398], [-4.615, 1.087, 5.39], [-3.078, -4.356, 5.393], [-1.543, 1.09, 5.387], [-6.16, 3.263, 6.906], [-1.54, -2.191, 6.92], [-4.622, -6.518, 6.924], [-4.615, 2.184, 6.926], [-7.694, -2.173, 6.925], [-6.152, -1.101, 6.928], [-3.078, -5.443, 6.933], [-3.077, -1.1, 6.94], [-6.159, -5.43, 6.951], [-4.616, -2.19, 6.953], [-3.076, -8.675, 8.408], [-1.536, -3.306, 8.454], [-4.62, 1.066, 8.452], [-4.626, -7.603, 8.45], [-7.694, -3.249, 8.464], [-6.144, -0.026, 8.477], [-3.072, 0.009, 8.481], [-4.609, -3.293, 8.522], [-3.08, -4.391, 8.51], [-6.175, -4.361, 8.534], [-6.153, 3.259, 9.894], [-1.537, -2.122, 9.913], [-4.665, 2.145, 9.994], [-6.096, -1.138, 10.013], [-3.026, -1.053, 10.018], [-4.67, -6.532, 10.037], [-3.102, -5.501, 10.048], [-6.244, -5.476, 10.079], [-7.671, -2.182, 10.052], [-4.531, -2.169, 10.066], [-9.253, -4.318, 11.381], [-5.276, 0.246, 11.543], [-6.952, -3.945, 11.638], [-2.312, 0.44, 11.625], [-3.606, -4.09, 11.664], [-1.336, -3.577, 11.704], [-7.496, -1.452, 12.791], [-3.665, -1.599, 12.868], [-5.323, -5.872, 12.858], [-5.929, 2.665, 12.952], [-3.222, -7.752, 13.656], [-5.475, -3.351, 13.815], [-3.959, 0.933, 13.836], [-1.694, -3.354, 13.954], [-3.485, -5.128, 14.567], [-5.714, -0.772, 14.63], [-1.903, -0.748, 14.61], [-7.246, -5.116, 14.633], [-5.167, -6.876, 15.538], [-3.657, -2.494, 15.601], [-7.522, -2.503, 15.489], [-5.929, 1.81, 15.624], [-3.113, -8.629, 16.408], [-1.588, -4.281, 16.503], [-5.43, -4.267, 16.44], [-3.889, 0.088, 16.477], [-3.361, -6.044, 17.329], [-1.822, -1.667, 17.354], [-5.688, -1.687, 17.342], [-4.126, 2.684, 17.348], [-3.571, -3.425, 18.251], [-2.047, 0.918, 18.23], [-5.914, 0.918, 18.243], [-7.44, -3.43, 18.215], [-5.346, -5.172, 19.096], [-3.833, -0.829, 19.119], [-7.644, -0.843, 19.146], [-6.128, 3.521, 19.108], [-3.28, -6.959, 19.975], [-1.754, -2.607, 20.043], [-5.577, -2.608, 20.054], [-4.077, 1.766, 20.002], [-3.494, -4.399, 20.967], [-2.009, -0.01, 20.9], [-5.859, 0.008, 20.975], [-7.398, -4.358, 20.917]]}}], "notes_on_the_results": {"notes": ["in 1 of its 2 cells the two crystals have mixed, so the interface isn't abrupt: the barrier there is that of the mixed layer found, and not of the contact's own crystal and face, and the interface energy includes the heat of that reaction, as far as this thin cell and short search let it go", "the search could add or remove atoms at the chemical potentials given, as if from a reservoir, and the interface energy includes what that gained; had the two crystals been their only source, with pure elements left over, the same cells would give 2.41 J/m², or less if those elements reacted in turn"]}, "run_times": ["structure search with the learned potential PET-MAD, 5 runs (109 to 203 atoms): 733 to 1,242 s each on 16 vCPUs (AMD EPYC).", "r²SCAN relaxation in our DFT code, 2 runs (147 to 203 atoms): 179 to 213 s each on 16 vCPUs (Intel Xeon).", "r²SCAN single point in our DFT code (147 atoms): 527 s on 16 vCPUs (Intel Xeon).", "r²SCAN single point in our DFT code (203 atoms): 321 s on 16 vCPUs (Intel Xeon)."]}